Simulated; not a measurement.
{"formula": "BaPd6Sn4", "space_group": "P-6m2", "property": "orbital make-up of the electronic states", "method": {"name": "r²SCAN, with Löwdin's projections of the states", "program": "our DFT code", "known_error": "In our tests on 61 crystals, our DFT code and VASP agreed within 0.05 eV on a centre and 1 point on a share nine times in ten, but another choice of orbitals often changes a share by 10 to 60% of itself, and typically moves a centre by 0.1 eV, or by 0.3 for an early metal's d and 0.7 for a metal's p."}, "notes": ["Our DFT code projects the states on free atoms' orbitals, made orthogonal by Löwdin's method, and our own script averages over energy, so counts and shares are approximate.", "A shell's centre is the mean energy of the middle 80% of its filled states, over all its element's atoms, and its marks are the means around their 10% and 90% points. Its count includes its share of the bonds, so a formally empty shell has one too.", "Energies are from the Fermi level, and states are counted down to −12 eV, or −17 for Ba 5p, Sn 5s and Sn 5p. A shell may have gaps between its marks, so its centre is a mean and needn't be a level. Weight in a distant band can pull a mark far out, and the centre too.", "Densities of states are of both spins, and are converged to about 5%, except beside narrow peaks and in dips. Those at the Fermi level are averaged over about 0.1 eV, so beside a steep edge they take in its tail.", "The rest of the states lies in shells that aren't named, such as most elements' outer s, or in no orbital, as between the atoms. Most metals' empty p shells aren't projected on, so their neighbours' counts and shares take in part of that weight.", "The empty d shell of Ba is projected on for the shares, and not for the counts.", "The d shell of Ba is wide enough to take in part of the neighbours' states, so its weight at the Fermi level can be too high.", "These states are calculated without spin–orbit coupling, which would split Ba 5p and Sn 5p."], "structure": {"cell": {"a": 7.642, "c": 4.381}, "sites": [["Ba", "1a", 0, 0, 0], ["Pd", "3j", 0.5382, 0.4618, 0], ["Pd", "3k", 0.2075, 0.7925, 0.5], ["Sn", "1c", "1/3", "2/3", 0], ["Sn", "3k", 0.8019, 0.1981, 0.5]], "relaxed_in": "r²SCAN", "starting_structure": "a calculated one from the Alexandria database"}, "values": {"filled_shells": {"Ba 5p": {"electrons_per_atom": 5.9, "centre_eV": -13.5, "lower_mark_eV": -13.7, "upper_mark_eV": -12.2}, "Pd 4d": {"electrons_per_atom": 9.4, "centre_eV": -3.14, "lower_mark_eV": -4.6, "upper_mark_eV": -1.8}, "Sn 5s": {"electrons_per_atom": 1.5, "centre_eV": -7.68, "lower_mark_eV": -9.9, "upper_mark_eV": -2.1}, "Sn 5p": {"electrons_per_atom": 2.7, "centre_eV": -3.35, "lower_mark_eV": -6.3, "upper_mark_eV": -0.6}}, "states_at_the_fermi_level_per_eV_per_atom": 0.43, "mean_states_per_eV_per_atom_in_ranges_from_the_fermi_level": {"−1.5 to 0 eV": 0.41, "−0.3 to 0 eV": 0.39, "0 to 0.3 eV": 0.42, "0 to 1.5 eV": 0.37}, "shares_at_the_fermi_level_percent": {"Sn 5p": 39, "Pd 4d": 32, "Ba 5d": 12, "Sn 5s": 4, "the rest": 12}, "states_at_the_fermi_level_per_eV_per_atom_of_its_element": {"Ba 5d": 0.59, "Pd 4d": 0.26, "Sn 5s": 0.051, "Sn 5p": 0.46}}, "ground_state": {"method": "r²SCAN", "program": "our DFT code", "energy_above_hull_meV_per_atom": 27, "magnetic_order": "none"}, "notes_on_the_results": {"notes": ["Within 1.5 eV of the Fermi level the density of states, per eV and atom and averaged over about 0.1 eV, is highest (0.50) at −0.65 eV. Within 1.5 eV of the Fermi level it is lowest (0.24) at +1.10 eV."]}, "run_times": {"this_property": ["Our DFT code, r²SCAN single point with density of states, 2 runs (11 atoms, 288 k-points, 1,500-point k-mesh for the density of states): 36 s each on 16 vCPUs (AMD EPYC).", "Of these, the runs added for the analysis of the shells (methods run: r²SCAN) used 9.6 vCPU-minutes.", "Of these, the runs added for the analysis of the Fermi level (methods run: r²SCAN) used 9.6 vCPU-minutes.", "A calculation may also rest on runs that weren't added for it."]}}